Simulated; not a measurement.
{"title": "A matched pair for the selective deposition of Mo: MoF₆, with no inhibitor, on Mo(110) and on fluorinated Al₂O₃", "precursor": "MoF₆ [molybdenum hexafluoride]", "co-reactant": "H₂ [hydrogen]", "series": ["Selective deposition: each precursor, with no inhibitor, on two surfaces. The first is bare Mo(110), and the second is amorphous Al₂O₃ with 7.2 F per nm²", "Selective deposition: MoF₆ [molybdenum hexafluoride], with no inhibitor, on two surfaces. The first is bare Mo(110), and the second is each member in turn"], "method": "Plane-wave PAW DFT, on periodic slabs. Learned potentials quenched any glass and proposed the poses and paths, and r²SCAN+rVV10 refined the lowest, so it gives the structures, bond lengths and charges. The other functionals' energies are single points on those structures, with hybrids only where the slab has a gap. A lower pose or path may exist, and only a few sorts of first reaction were searched.", "known_errors": "Such calculations failed our test of whether they predict a measured selectivity. A kinetic rule, which we fixed beforehand, turned their energies into a call of growth on one surface, on the other, or with no selectivity. It was right for 22 of 50 published cases (44%), where always saying “no selectivity” is right for 25. Of the 25 selective cases it got 6 and had 3 backwards, and it called 9 of the other 25 selective. Where all the functionals agreed it was right for 19 of 38. On 24 further cases it got 11, as does that same guess. This tests the slabs, the energies and that rule together, and says nothing of any one energy's accuracy. The simpler comparisons of rates that are given here weren't tested themselves, and neither they nor the methods' agreement should be read as a forecast of whether or where a film grows. Each surface is one small, ideal patch, which is taken to stay as it is. A rate is that of the most reactive site that was found, however scarce, so a face with few such sites can seem as reactive as one with many. Steps, grain boundaries, dirt, later reactions, the precursor's decomposition in the gas and the growth of nuclei are left out, so a ratio of first steps' rates isn't a film's selectivity. This method's transition states missed our check against measurements: r²SCAN+rVV10 put 18 of 19, mostly of small molecules on silicon and metals, lower against the gas than experiments do, and was off by 0.38 eV on average (76% of their mean size, or 3.7 decades in a rate at 250 °C), and rev-vdW-DF2 by 0.30 eV (59%). A second check judged r²SCAN+rVV10's mean errors by pass marks that we fixed beforehand. Its measurements are mostly of small molecules, and its desorptions mostly of weakly bound ones, near 200 K. The 55 free-energy barriers to desorption from metals were 22% off, mostly too high, which passes, but is no better than guessing one value for all (rev-vdW-DF2 was 30% off, mostly too low, and misses). Without Au and Ag r²SCAN+rVV10's error is 32%, which would miss. The 31 on bare oxides and graphite were 18% off, which passes (rev-vdW-DF2 was 29% off, and misses). The 20 prefactors of desorption were 1.5 decades off, mostly too high, which only just passes, but is no better than guessing one value for all. The 16 free-energy barriers to a first reaction on metals were 26% off, mostly too low, which misses (rev-vdW-DF2 was 26% off, mostly too low, and misses). The 14 free-energy barriers to a layer's decomposition on metals were 51% off, mostly too high, which misses, and is no better than guessing one value for all (rev-vdW-DF2 was 50% off, and misses). The worst was four times too high, in a perfect layer that left its fragments no free site, and 3 more layers gave no value. The 10 chances that a precursor reacts at a collision were 4.2 decades off, too high in 8, which misses, and is no better than guessing one value for all (rev-vdW-DF2 was 4.0 decades off, too high in 8, and misses). About half of those references are our estimates from the dose that saturates a face, whereas the calculation is for its best site. The 12 chances that H₂ or CH₄ reacts at a collision with a metal were 1.6 decades off, too high in 12, which passes (rev-vdW-DF2 was 1.0 decades off, too high in 10, and passes). The 43 full layers' densities were 27% off, which misses. On metals the outcome was right for 42 of 43 molecules that react on heating, and 18 of 27 that leave whole, which misses. Another 5 of its slowest cases hadn't ended. No rate was checked for a precursor of Mo, Ru or Hf, on a native oxide, or for any precursor on a layer. The fluorinated Al₂O₃ slab isn't in its lowest form. The values here count from the slab as it was prepared, unless they say otherwise.", "definitions": "Energies are electronic ones, in eV, with no zero-point term. A binding energy, a top and a reaction energy count from the surface and the molecule apart, and are negative where they lie lower. A reaction's top is its highest saddle, or what stands in for one, and its products may lie higher still. Its barrier is that top above the whole molecule's bound state, as it's given. No barrier was searched between that state and the gas or a path's start, so the desorption barrier is taken as the binding's size. A reaction's values are those of the site where its path was followed, and its product may lie lower at another. A table of the fastest reaction's rates takes each method's own fastest at each temperature. A star marks what is bound to the surface, and ·H a molecule or ligand that has taken up a hydrogen.", "rates": {"about": "Rates are by transition-state theory, from each named method's energies on r²SCAN+rVV10's structures, with a value for each temperature. The spread is the range of the methods' logarithms. rev-vdW-DF2 and optB88-vdW are close kin, so their agreement shows little. Gases are ideal, with their translation, rigid rotation, symmetry number and spin. Calculated vibrations are r²SCAN+rVV10's harmonic ones, of the whole molecule and of the surface's light atoms that it engages. A small imaginary one counts as real, and any under 50 cm⁻¹ is raised to that. Estimated vibrations come from a rule of ours, which turns a gas's rigid motions into soft vibrations and is fitted to calculated ones, so their prefactors are only typical ones. On 919 calculated states, most of them outside that fit, it misses the free energy's thermal part by 12% on average (about 13-fold in a rate at 280 °C), and by far more with bulky ligands, so it's shifted to match a like calculated state where there is one. Every site is taken to cover 0.2 nm², to match the calculated one, to ignore its neighbours and to trap each molecule that strikes it while it's empty. Desorption follows from that by detailed balance. “At once” marks a constant over kT/h, about 10¹³ s⁻¹, where this theory fails and no spread is given. A reaction's rate is how fast an unreacted site is converted for good, if that were its only reaction. A product can fall back until its by-product leaves, or until a further step uses it up, which is assumed to take a second. Only the time that a site spends unreacted is counted, so a rate can exceed that step's. A reaction with no barrier, whose product lies below the bound molecule, is taken straight from the gas, with no wait as that molecule, so its rate is an upper limit. An H atom that splits off an arriving molecule on a metal is assumed not to return. The rate includes the wait for a molecule, so it can't exceed the collisions, and methods that all reach that limit may still differ on the barrier. Tunnelling, other conformers and a weakly bound molecule's free gliding are left out, so the spread isn't the whole error. These are single steps on an ideal face, and not rates of growth.", "celsius": [250, 400, 550], "pressures_Pa": {"precursor": 10, "co-reactant": 100}}, "surfaces": {"Mo(110)": {"is": "bare Mo(110)", "work_function_eV": {"r²SCAN+rVV10": 4.74}}, "fluorinated Al₂O₃": {"is": "amorphous Al₂O₃ with 7.2 F per nm²", "note": "This is one patch of 1.1 nm² of one glass, whose sites differ from each other and from other patches'.", "slab's_band_edges_from_the_vacuum_eV": {"r²SCAN+rVV10": {"highest_filled": -8.38, "lowest_empty": -3.87}, "HSE06-D3(BJ)": {"highest_filled": -9.28, "lowest_empty": -3.71}}}}, "precursor_on_the_clean_surfaces": {"Mo(110)": {"cell": "1.12 nm², 64 atoms before the gas, 3×3 k-points and 570 eV", "whole_molecule": {"held_by": "4 bonds between its F and the face's Mo and 2 bonds between its Mo and the face's Mo", "shortest_distances_Å": {"its F to the face's Mo": 2.07, "its Mo to the face's Mo": 3.21}, "its_most_stretched_bond": "Mo–F, by 13%", "bader_charge_of_the_bound_molecule_e": -1.64, "binding_energy_eV": {"r²SCAN+rVV10": -3.39, "rev-vdW-DF2": -2.59, "optB88-vdW": -2.79, "spread": "0.80 eV (24%)"}, "vibrations": "calculated", "desorption": {"log10_prefactor_per_second_at_400_C": 15.7, "log10_rate_constant_per_second": {"r²SCAN+rVV10": [-15.9, -8.8, -4.3], "rev-vdW-DF2": [-8.1, -2.8, 0.6], "optB88-vdW": [-10.0, -4.3, -0.7], "spread": [7.8, 6.0, 4.9]}}}, "fastest_reaction_by_r²SCAN+rVV10_at_400_C": {"equation": "MoF₆ → MoF₄* + F* + F*", "doubts": ["Some of these results are doubtful; see the notes after them."], "sort": "a reaction in which its Mo–F bond parts", "bader_charge_of_the_gas's_atoms_at_its_end_e": -3.02, "reaction_energy_eV": {"r²SCAN+rVV10": -6.16, "rev-vdW-DF2": -5.26, "optB88-vdW": -5.4, "spread": "0.90 eV (15%)"}, "vibrations": "calculated", "notes_on_the_results": {"doubts": ["No barrier was found on the path to its product, so its rate is an upper limit.", "Its reaction energy is that of a lower form of the product, to which no way was calculated."]}}, "other_reactions": [{"equation": "MoF₆ → MoF₄* + F* + F*, in which further bonds part too", "doubts": ["Some of these results are doubtful; see the notes after them."], "r²SCAN+rVV10": {"reaction_energy_eV": -6.08}, "notes_on_the_results": {"doubts": ["Bonds other than its own changed too, and the energies include that.", "Its reaction energy is that of a lower form of the product, to which no way was calculated."]}}]}, "fluorinated Al₂O₃": {"cell": "1.11 nm², 103 atoms before the gas, 1×1 k-points and 570 eV", "doubts": ["Some of these results are doubtful; see the notes after them."], "whole_molecule": {"held_by": "2 bonds between its F and the face's Al and 1 bond between its Mo and the face's O", "shortest_distances_Å": {"its F to the face's Al": 1.74, "its Mo to the face's O": 1.87}, "its_most_stretched_bond": "Mo–F, by 18%", "bader_charge_of_the_bound_molecule_e": -0.55, "binding_energy_eV": {"r²SCAN+rVV10": -2.21, "rev-vdW-DF2": -1.65, "optB88-vdW": -1.89, "HSE06-D3(BJ)": -2.02, "ωB97M-V": -2.1, "spread": "0.56 eV (25%)"}, "vibrations": "calculated"}, "fastest_reaction_by_r²SCAN+rVV10_at_400_C": {"equation": "MoF₆ → MoF₅* + F*", "doubts": ["Some of these results are doubtful; see the notes after them."], "sort": "scission of its Mo–F bond", "lengths_at_its_top_Å": {"Mo–F, parting": 2.74, "Mo–O, forming": 1.82, "F–Al, forming": 1.68}, "bader_charge_of_the_gas's_atoms_at_its_end_e": -0.68, "barrier_eV": {"r²SCAN+rVV10": 0.15, "rev-vdW-DF2": 0.04, "optB88-vdW": 0.03, "HSE06-D3(BJ)": 0.11, "ωB97M-V": 0.09, "spread": "0.12 eV (80%)"}, "reaction_energy_eV": {"r²SCAN+rVV10": -2.1, "rev-vdW-DF2": -1.72, "optB88-vdW": -1.99, "HSE06-D3(BJ)": -2.06, "ωB97M-V": -2.08, "spread": "0.38 eV (18%)"}, "vibrations": "calculated", "log10_prefactor_per_second_at_400_C": 13.6, "notes_on_the_results": {"doubts": ["By r²SCAN+rVV10 at 400 °C its product mostly falls back, so its rate rests on the assumed further step, and would be higher if that is quicker."]}}, "notes_on_the_results": {"doubts": ["The face has rearranged under the bound molecule, in that 1 of its Al–O and 1 of its Al–F bonds parted. The binding includes that, and no barrier to it was searched for.", "The search for poses also met a reacted state (MoF₆ → MoF₆(O)*, with what it took from the face in brackets) at about -2.6 eV in r²SCAN+rVV10, below the bound molecule and every product on the surface that is given. No path to it is given, so the molecule may be held more firmly than these values and rates suggest.", "D3's coefficients for Mo switch near these structures, by a step of about 0.08 eV for each such atom, so HSE06-D3(BJ)'s values are less sure."]}}}, "co_reactant_on_the_clean_surface": {"Mo(110)": {"cell": "1.12 nm², 64 atoms before the gas, 3×3 k-points and 510 eV", "whole_molecule": {"held_by": "2 bonds between its H and the face's Mo", "shortest_distances_Å": {"its H to the face's Mo": 1.88}, "its_most_stretched_bond": "H–H, by 17%", "bader_charge_of_the_bound_molecule_e": -0.17, "binding_energy_eV": {"r²SCAN+rVV10": -0.5, "rev-vdW-DF2": -0.4, "optB88-vdW": -0.35, "spread": "0.15 eV (30%)"}, "vibrations": "calculated", "desorption": {"log10_prefactor_per_second_at_400_C": 14.4, "log10_rate_constant_per_second": {"r²SCAN+rVV10": [10.2, 11.2, 11.7], "rev-vdW-DF2": [11.1, 11.9, 12.3], "optB88-vdW": [11.6, 12.3, 12.6], "spread": [1.4, 1.1, 0.9]}}}, "fastest_reaction_by_r²SCAN+rVV10_at_400_C": {"equation": "H₂ → H* + H*", "doubts": ["Some of these results are doubtful; see the notes after them."], "sort": "scission of its H–H bond", "lengths_at_its_top_Å": {"H–H, parting": 1.06}, "bader_charge_of_the_gas's_atoms_at_its_end_e": -0.98, "barrier_eV": {"r²SCAN+rVV10": 0.05, "rev-vdW-DF2": 0.07, "optB88-vdW": 0.08, "spread": "0.03 eV"}, "top_eV": {"r²SCAN+rVV10": -0.45, "rev-vdW-DF2": -0.34, "optB88-vdW": -0.27, "spread": "0.18 eV (40%)"}, "reaction_energy_eV": {"r²SCAN+rVV10": -1.62, "rev-vdW-DF2": -1.41, "optB88-vdW": -1.33, "spread": "0.29 eV (18%)"}, "vibrations": "calculated", "log10_prefactor_per_second_at_400_C": 13.0, "notes_on_the_results": {"doubts": ["By r²SCAN+rVV10 at 400 °C its H could return within a second, so its rate holds only if that H is carried off."]}}, "log10_rate_of_the_fastest_reaction_per_site_per_second": {"r²SCAN+rVV10": [6.2, 6.2, 6.1], "rev-vdW-DF2": [6.2, 6.1, 6.0], "optB88-vdW": [6.2, 6.0, 5.9], "spread": [0.0, 0.2, 0.2]}}}, "comparison": {"about": "These are calculated steps on ideal slabs, and no forecast of whether or where a film grows, even where the methods agree. A rule that we built on such steps called 22 of 50 published cases of selective deposition rightly (44%), where always saying “no selectivity” gets 25. What follows comes from the same states as the rates above. The precursor's uptake is how often an empty site gains it for at least a second. Where the bound molecule stays that long, every collision is assumed to count, less any that a calculated saddle before that state turns back. Otherwise it's the collisions times the chance of its likeliest reaction that leaves its central atom there. It has a range where a product can fall back or carry that atom off, or where the whole molecule, if it ignored its neighbours, would fill most sites but leaves within a second, as the further step that uses that state up takes a second or no time. Where r²SCAN+rVV10 has a by-product leave within that second, its calculated exit is the further step, and gives no range.", "log10_of_the_precursor's_uptake_on_Mo(110)_over_that_on_fluorinated Al₂O₃": {"r²SCAN+rVV10": [0.0, "0.0 to 1.7", "0.0 to 4.3"], "rev-vdW-DF2": ["0.0 to 1.1", "0.0 to 4.5", "0.0 to 6.6"], "optB88-vdW": [0.0, "0.0 to 2.5", "0.0 to 5.0"], "spread": [1.1, 2.8, 2.3]}, "at_400_C": "By r²SCAN+rVV10, on Mo(110) the precursor binds by 3.4 eV and stays, and is assumed to be taken up at every collision, which is an upper limit, as any barrier on its way in is left out. On fluorinated Al₂O₃ the precursor is taken up by reacting (MoF₆ → MoF₅* + F*), at about 10^2 s⁻¹, or at about 10^4 s⁻¹ if the whole molecule, which fills most sites but leaves within a second, is used up at once. On fluorinated Al₂O₃ that uptake is an empty site's, but most sites hold the whole molecule, and so react at about 10^1 s⁻¹. On fluorinated Al₂O₃ a reaction whose path wasn't found could be faster. Its calculated uptake is left undecided between the two by all 3 methods. It's over 1 s⁻¹ on both by r²SCAN+rVV10 and optB88-vdW."}, "run_times": {"about": "Measured hours of all the calculations that this pair draws on, most of which other records share. A card is a GPU.", "programs": ["dft", "dft", "PET-MAD-S 1.6.0", "simple-dftd3 1.7"], "r²SCAN+rVV10": {"core_hours": 935.99}, "rev-vdW-DF2": {"core_hours": 39.45}, "optB88-vdW": {"core_hours": 54.7}, "HSE06-D3(BJ)": {"core_hours": 6.88}, "ωB97M-V": {"core_hours": 10.25}, "searches, and other runs": {"core_hours": 80.66, "card_hours": 0.05}}}